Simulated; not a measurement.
{"material": "GaN with B on 8.33% of the cation sites, as a (0001) film at +2% biaxial strain", "series": ["GaN with 4 X on cation sites, in a cell of 48 formula units, as a film at +2% strain: the element X changes", "Wurtzites with 4 B on cation sites, in a cell of 48 formula units, as a film at +2% strain: the host changes", "GaN with n B on cation sites, in a cell of 48 formula units, as a film at +2% strain: the number n changes", "GaN with 4 B on cation sites, in a cell of 48 formula units, as a film: the strain changes"], "method": "Plane-wave PAW DFT in our DFT code, with static nuclei, in a neutral periodic cell of 48 formula units, Ga44B4N48. Structures were searched with the learned potential PET-MAD, which also proposed the steps, and relaxed on r²SCAN+rVV10's forces at the k-point (¼, ¼, ¼). Values in r²SCAN, PBEsol and LDA are each relaxed again in that functional, on its own lattice, and HSE06's are single points on the r²SCAN+rVV10 structures. Energies, gaps and charges are taken on four k-points that include Γ, after a search for lower electronic states, which also tries spin in the main method, and in the others if the gap is narrow. A gap is between the last filled and the first empty level there, a defect's included. The smooth cutoff is centred at 570 eV, or 510 eV in HSE06. The film is a bulk cell with no surfaces, whose plane is held at this strain from the same composition's stress-free wurtzite phase (positive is tensile). Its height is free. The cations are in one fixed quasi-random arrangement. Coordinations are Hoppe's effective ones, with their weighted bond lengths. The layered structure is the wurtzite's own cell, relaxed with each column's mean buckling held at zero, so it needn't be a minimum. Two cells' levels are lined up by the mean electrostatic potential at their N atoms. There is no vibrational, surface or interface energy.", "known_errors": ["The checks against measurements give mean differences, for r²SCAN+rVV10 unless another method is named. Our marks were set beforehand. A value's is in brackets, and changes between compositions or stresses have to be within 50% of their size, with 80% going the right way.", "The lattice constant a, against AlScN and GaScN films: 0.8% off on 13 values (mark 1%); the changes are 31% off; 9 of 9 go the right way. This met our marks.", "The ratio c/a, against AlScN, AlBN, GaScN and ZnMgO films: 0.9% off on 20 values (mark 1.5%); the changes are 33% off; 12 of 12 go the right way. This met our marks.", "The HSE06 gap, against AlScN, AlBN, AlYN and ZnMgO films: 12% off on 13 values (mark 10%); the changes are 39% off; 7 of 8 go the right way. This missed our marks.", "The dopant's share past which rock salt is lower than wurtzite, against where it first appears in films: 33% off on 4 values (mark 25%). This missed our marks. It's 49% against 35 to 40% in AlScN, 37% against 58% in ZnMgO, and 19% against 30% in AlCrN.", "Other dopants weren't checked, nor the effects of vacancies or strain.", "VASP's r²SCAN+rVV10 differs by 1% on 7 energies (of 339 meV per formula unit on average).", "In undoped crystals, on 33 energies (of 350 meV per formula unit on average), the differences from the RPA are 3% for r²SCAN+rVV10, 5% for r²SCAN, 9% for PBEsol, 6% for LDA and 4% for HSE06.", "A doped cell's stress-free phases are searched twice, the second time harder. So a lower form may remain.", "Another quasi-random arrangement of the dopants changed 36 energies between phases by 5% on average, and 27 meV per formula unit at most."], "energy_over_the_wurtzite_phase_meV_per_formula_unit": {"layered hexagonal (held flat)": {"r²SCAN+rVV10": 416.0, "r²SCAN": 409.6, "PBEsol": 402.9, "LDA": 425.3, "HSE06": 414.6, "methods_agree_on_the_sign": "yes"}}, "lowest_of_these": {"r²SCAN+rVV10": "wurtzite", "r²SCAN": "wurtzite", "PBEsol": "wurtzite", "LDA": "wurtzite", "HSE06": "wurtzite"}, "changes": {"from": "GaN with B on 8.33% of the cation sites, as a (0001) film at 0% biaxial strain", "the layered hexagonal (held flat) phase's energy over the wurtzite phase's, in meV per formula unit": {"r²SCAN+rVV10": -68.7, "r²SCAN": -60.5, "PBEsol": -65.8, "LDA": -72.2, "HSE06": -61.6, "methods_agree_on_the_sign": "yes"}, "the wurtzite phase's gap, in eV": {"r²SCAN+rVV10": -0.22, "r²SCAN": -0.23, "PBEsol": -0.2, "LDA": -0.2, "HSE06": -0.24, "methods_agree_on_the_sign": "yes"}, "the wurtzite phase's last filled and first empty levels, in eV": {"HSE06": [0.05, -0.18]}}, "phases": {"wurtzite": {"search": "PET-MAD relaxed 17 starts, of which 17 kept this phase, and r²SCAN+rVV10 refined 1.", "r²SCAN+rVV10": {"a_A": 3.188, "c_A": 5.044, "c_over_a": 1.582, "mean_u": 0.3812, "least_and_most_buckling_of_a_column_A": [0.54, 0.75], "volume_per_cation_site_A3": 22.19, "by_element": {"Ga": {"coordination": 4.0, "bond_A": 1.958, "bader_charge_e": 1.66}, "B": {"coordination": 3.9, "bond_A": 1.667, "bader_charge_e": 2.18}, "N": {"coordination": 3.7, "bond_A": 1.908, "bader_charge_e": -1.7}}, "mean_stress_in_the_plane_GPa": 8.7}, "r²SCAN": {"a_A": 3.194, "c_A": 5.055}, "PBEsol": {"a_A": 3.192, "c_A": 5.053}, "LDA": {"a_A": 3.163, "c_A": 5.01}, "gap_eV": {"r²SCAN+rVV10": 2.36, "r²SCAN": 2.35, "PBEsol": 1.9, "LDA": 2.14, "HSE06": 3.25}}, "layered hexagonal (held flat)": {"r²SCAN+rVV10": {"a_A": 3.188, "c_A": 4.993, "c_over_a": 1.567, "mean_u": 0.5, "least_and_most_buckling_of_a_column_A": [0.0, 0.0], "volume_per_cation_site_A3": 21.97, "by_element": {"Ga": {"coordination": 3.3, "bond_A": 1.899, "bader_charge_e": 1.69}, "B": {"coordination": 3.0, "bond_A": 1.503, "bader_charge_e": 2.27}, "N": {"coordination": 2.8, "bond_A": 1.798, "bader_charge_e": -1.74}}, "mean_stress_in_the_plane_GPa": -3.2}, "r²SCAN": {"a_A": 3.194, "c_A": 5.049}, "PBEsol": {"a_A": 3.192, "c_A": 5.008}, "LDA": {"a_A": 3.163, "c_A": 4.952}, "gap_eV": {"r²SCAN+rVV10": 2.44, "r²SCAN": 2.4, "PBEsol": 1.96, "LDA": 2.23, "HSE06": 3.3}, "last_filled_and_first_empty_levels'_shifts_from_the_wurtzite_phase_eV": {"HSE06": [-0.01, 0.04]}}}, "r²SCAN+rVV10_structure_of_the_wurtzite_phase": {"cell_A": [[9.563, 0.0, 0.0], [0.0, 11.042, 0.0], [0.0, 0.0, 10.087]], "fractional_positions": {"Ga": "0.0008 0.9975 0.0008; 0.1685 0.2500 0.0005; 0.9988 0.1669 0.2499; 0.1739 0.4177 0.2561; 0.0065 0.0007 0.5004; 0.1744 0.2471 0.4999; 0.9998 0.1658 0.7514; 0.1745 0.4162 0.7428; 0.0016 0.4994 0.0003; 0.1695 0.7504 0.0001; 0.9958 0.6666 0.2501; 0.1730 0.9178 0.2570; 0.0082 0.5023 0.5012; 0.1759 0.7469 0.5009; 0.9987 0.6674 0.7512; 0.1716 0.9168 0.7431; 0.3345 0.9997 0.9980; 0.4983 0.2556 0.9928; 0.3376 0.1625 0.2548; 0.4973 0.4250 0.2534; 0.4928 0.2547 0.5048; 0.3364 0.1698 0.7440; 0.3353 0.4988 0.9902; 0.5023 0.7483 0.0055; 0.3389 0.6589 0.2553; 0.4995 0.9137 0.2562; 0.4954 0.7469 0.4934; 0.3393 0.6585 0.7435; 0.4973 0.9163 0.7432; 0.6641 0.0003 0.9999; 0.8326 0.2517 0.0014; 0.6644 0.1703 0.2500; 0.8295 0.4254 0.2516; 0.6583 0.0038 0.5007; 0.8334 0.2528 0.5004; 0.6637 0.1740 0.7505; 0.8263 0.4176 0.7498; 0.6609 0.5032 0.9992; 0.8273 0.7471 0.0061; 0.8274 0.9121 0.2515; 0.6543 0.5020 0.4987; 0.8295 0.7487 0.4942; 0.6605 0.6611 0.7484; 0.8300 0.9148 0.7495", "B": "0.3356 0.9990 0.5040; 0.5007 0.4166 0.7440; 0.3411 0.4942 0.5054; 0.6640 0.6669 0.2540", "N": "0.9996 0.9952 0.1947; 0.1700 0.2490 0.1948; 0.0018 0.1695 0.4413; 0.1940 0.4243 0.4523; 0.9993 0.9978 0.6916; 0.1661 0.2484 0.6902; 0.9997 0.1662 0.9440; 0.1669 0.4161 0.9357; 0.0038 0.4987 0.1939; 0.1708 0.7498 0.1952; 0.0032 0.6705 0.4410; 0.1928 0.9250 0.4512; 0.9995 0.4997 0.6924; 0.1698 0.7463 0.6918; 0.9986 0.6683 0.9450; 0.1685 0.9169 0.9364; 0.3370 0.9978 0.1877; 0.4994 0.2575 0.1887; 0.3366 0.1432 0.4497; 0.4746 0.4252 0.4453; 0.3359 0.0030 0.6658; 0.5000 0.2746 0.6971; 0.3341 0.1656 0.9364; 0.4987 0.4191 0.9099; 0.3339 0.4990 0.1810; 0.5207 0.7391 0.2027; 0.3348 0.6389 0.4504; 0.4759 0.9249 0.4494; 0.3546 0.4884 0.6741; 0.5010 0.7493 0.6843; 0.3357 0.6667 0.9375; 0.4990 0.9143 0.9375; 0.6636 0.0013 0.1934; 0.8316 0.2552 0.1932; 0.6619 0.1728 0.4426; 0.8316 0.4220 0.4441; 0.6641 0.0048 0.6920; 0.8340 0.2509 0.6919; 0.6655 0.1680 0.9420; 0.8301 0.4193 0.9430; 0.6627 0.5231 0.1978; 0.8086 0.7376 0.2004; 0.6634 0.6675 0.4163; 0.8312 0.9193 0.4430; 0.6424 0.4888 0.6933; 0.8280 0.7455 0.6872; 0.6647 0.6669 0.9374; 0.8317 0.9145 0.9432"}}, "run_times": ["one phase's search with PET-MAD, and its r²SCAN+rVV10 relaxations in our DFT code (96 atoms): 140 s on 4 vCPUs (AMD EPYC).", "one phase's search with PET-MAD, and its r²SCAN+rVV10 relaxations in our DFT code (96 atoms): 143 s on 8 vCPUs (Intel Xeon).", "one phase's r²SCAN+rVV10 relaxations in our DFT code as a clamped film, with starts and steps from PET-MAD (96 atoms): 142 s on 8 vCPUs (AMD EPYC).", "one route's r²SCAN+rVV10 relaxations and elastic bands in our DFT code, with starts and steps from PET-MAD (96 atoms): 1,037 s on 8 vCPUs (Intel Xeon).", "r²SCAN+rVV10 single points in our DFT code, with a search for lower electronic states and Bader charges (96 atoms): 436 s on 8 vCPUs (Intel Xeon).", "the phases, bands and saddle relaxed again in r²SCAN, in our DFT code, with steps from PET-MAD (96 atoms): 886 s on 8 vCPUs (Intel Xeon).", "r²SCAN single points in our DFT code, with a search for lower electronic states (96 atoms): 176 s on 8 vCPUs (Intel Xeon).", "the phases, bands and saddle relaxed again in PBEsol, in our DFT code, with steps from PET-MAD (96 atoms): 478 s on 8 vCPUs (Intel Xeon).", "PBEsol single points in our DFT code, with a search for lower electronic states (96 atoms): 96 s on 8 vCPUs (Intel Xeon).", "the phases, bands and saddle relaxed again in LDA, in our DFT code, with steps from PET-MAD (96 atoms): 300 s on 8 vCPUs (AMD EPYC).", "LDA single points in our DFT code, with a search for lower electronic states (96 atoms): 49 s on 8 vCPUs (AMD EPYC).", "HSE06 single points in our DFT code, with a search for lower electronic states (96 atoms): 933 s on 16 vCPUs (Intel Xeon)."]}